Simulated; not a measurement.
{"title": "The residual resistivity of Ni2Al3 (D513) with Ni on sites of Al, 6.0 for each 100 of all its sites, which is 10% of its Al sites", "composition, at.%": {"Al": 54.0, "Ni": 46.0}, "the perfect crystal": "Ni2Al3 (D513), P-3m1 (164)", "series": ["The residual resistivity of Ni2Al3 (D513) with Ni on sites of Al", "The residual resistivity of Ni2Al3 (D513) with defects, about 6 for each 100 of all the crystal's sites", "The residual resistivity of aluminides with the other element on sites of Al, about 6 for each 100 of all the crystal's sites"], "method": "The Kubo–Greenwood formula, summed by our own script on the levels and velocities of plane-wave PAW DFT in VASP 6.6.1, in r²SCAN, PBEsol and LDA, all on structures that PBEsol relaxed at 400 eV on 2×2×2 k-points. Each method has one self-consistent run on each cell, on 8 other inequivalent k-points, at 400 eV, with a Gaussian smearing of 0.1 eV and the PBE PAW datasets Al and Ni. These cells have no spin, since PBEsol, begun with parallel moments, had kept none over 0.15 μB by the end of its relaxation, though its iterations can lose weak ones. A periodic cell conducts perfectly by itself, so each one's conductivity, as a mean over directions, was summed with an added scattering rate η of 0.1 to 0.5 eV (a Lorentzian's half width), and fitted to 1/(ρ + aη) + cη. The result is the cells' mean ρ, and the extrapolation is our own. The atoms are at rest, so it leaves out phonons, as well as grain boundaries, surfaces, spin–orbit coupling and localisation beyond the cell.", "structures found by": "Three supercells of different shapes each had 120 Al and 80 Ni sites. In each, 12 random Al atoms were replaced by Ni. Each cell was shaken and relaxed on the learned potential PET-MAD, and PBEsol then relaxed its atoms and its cell. The disorder is frozen in, and wasn't annealed. We didn't calculate whether the crystal would hold so much, or would hold it in this form, so a real film may instead have other defects, clusters or a second phase.", "our tests": "We compared about 680 of our results with about 3 defects for each 100 sites, in PBEsol, with the dilute limit by another method and program, which they needn't match exactly. In hosts with ample carriers, about 530 defects with no spin gave a median of 0.99 times that limit, with four fifths between 0.78 and 1.22 times, and all between 0.3 and 2.5. Another 70 weak scatterers, whose limit is under 5 µΩ·cm, gave 0.8 to 2.3 times, and 34 that were run with spin 0.2 to 1.9. In semimetals and other hosts with few carriers, 46 gave 0.1 to 3.3 times. That leaves out the cases that we call unresolved and ten whose guests lay in another place, and no larger amount was compared. The functionals share these errors, so their spread is no bound on them.", "lab check": "This method narrowly passed its lab check on crystals. r²SCAN (or PBEsol, for three with moments) was off by a factor of 1.32 on average, where our limit for passing is 1.35, against the measured residual resistivities of 21 crystals with 2 to 26% of vacancies or solutes. It gave 0.6 to 1.3 times the measured value, but 3.5 times for one nitride whose perfect crystal is unstable. It put in the right order all ten pairs that differ only in amount, and whose measured values differ by over 20%. None had interstitials or exchanged atoms, and none was of NiAl, TiN, Ru, Mo, Rh or Ir.", "results": {"r²SCAN": {"the residual resistivity, in µΩ·cm": 57.2, "the same from each cell alone, µΩ·cm": [60.6, 58.5, 52.5], "the same from η of 0.2 to 0.6 eV, µΩ·cm": 59.8, "the same for the perfect crystal, which should give zero, µΩ·cm": 0.9, "states at the Fermi level, per eV and atom": 0.41, "the perfect crystal's states there": 0.25}, "PBEsol": {"the residual resistivity, in µΩ·cm": 52.8, "the same from each cell alone, µΩ·cm": [54.5, 54.4, 49.4], "the same from η of 0.2 to 0.6 eV, µΩ·cm": 55.5, "the same for the perfect crystal, which should give zero, µΩ·cm": 1.0, "states at the Fermi level, per eV and atom": 0.43, "the perfect crystal's states there": 0.28}, "LDA": {"the residual resistivity, in µΩ·cm": 51.6, "the same from each cell alone, µΩ·cm": [52.9, 53.1, 48.7], "the same from η of 0.2 to 0.6 eV, µΩ·cm": 54.3, "the same for the perfect crystal, which should give zero, µΩ·cm": 1.0, "states at the Fermi level, per eV and atom": 0.43, "the perfect crystal's states there": 0.28}}, "the methods' range, as % of their mean": 10, "the resistivity over the number of defects for each 100 of all the sites, µΩ·cm": {"r²SCAN": 9.5, "PBEsol": 8.8, "LDA": 8.6}, "each element's rough share of the states at the Fermi level within the atoms' spheres, in r²SCAN, %": {"Al": 10, "Ni": 90}, "the relaxed cells, in PBEsol": {"density, g/cm³": 5.2, "the perfect crystal's density, g/cm³": 4.89, "swelling over the perfect crystal with as many sites, % by volume (unsure by 0.5 points or more)": -1.3, "the largest principal strain of any cell against the perfect crystal, at equal volumes, % (unsure by up to 2 points)": 0.4, "rms move of the atoms from their sites, Å": 0.09, "shortest and typical distance from an atom of the first element to the nearest of the second, Å": {"Ni–Ni": [2.33, 2.52], "Ni–Al": [2.31, 2.39], "Al–Al": [2.66, 2.72]}}, "the first cell": {"vectors, Å": [[-5.983, 10.326, 4.848], [11.939, 6.871, -0.005], [-1.991, 3.447, -14.551]], "atoms, Å": [["Al", -1.99, 3.45, -14.46], ["Al", -1.97, 5.73, -11.42], ["Al", 0.02, 4.63, -12.82], ["Al", -1.99, 3.44, -9.7], ["Al", -2.03, 5.75, -6.56], ["Al", -0.05, 4.6, -7.98], ["Al", 9.93, 10.26, -4.73], ["Al", -2.03, 5.74, -1.73], ["Al", 0.01, 4.61, -3.13], ["Al", -2.0, 3.47, -0.02], ["Al", -3.9, 9.29, -11.41], ["Al", -2.01, 8.03, -12.87], ["Al", 7.9, 13.74, -9.87], ["Al", -4.01, 9.17, -6.55], ["Al", -2.01, 8.12, -8.03], ["Al", -3.98, 6.89, -4.82], ["Al", -3.91, 9.37, -1.73], ["Al", -1.86, 8.09, -3.1], ["Al", 7.95, 13.76, -0.04], ["Al", -4.04, 9.17, 3.14], ["Al", -2.01, 8.16, 1.68], ["Al", -5.98, 10.34, -9.69], ["Al", -5.93, 12.61, -6.58], ["Al", -3.88, 11.41, -8.02], ["Al", -5.93, 10.35, -4.72], ["Al", 0.11, 2.21, -6.62], ["Al", 5.91, 17.22, 0.19], ["Al", -0.12, 2.19, -1.78], ["Al", -3.89, 11.44, 1.71], ["Al", 2.0, 3.46, -4.82], ["Al", 2.02, 5.73, -1.73], ["Al", 4.0, 4.6, -3.15], ["Al", 1.97, 3.44, -0.06], ["Al", -0.1, 9.22, -11.39], ["Al", 1.89, 8.05, -12.83], ["Al", 0.0, 6.88, -9.69], ["Al", 0.03, 9.18, -6.6], ["Al", 2.21, 8.04, -7.97], ["Al", -0.01, 6.87, -4.9], ["Al", 1.85, 8.11, -3.09], ["Al", -0.02, 6.93, -0.16], ["Al", 0.05, 9.13, 3.19], ["Al", 1.99, 8.02, 1.68], ["Al", -2.01, 12.78, -6.59], ["Al", -0.07, 11.51, -8.04], ["Al", -2.01, 10.36, -4.8], ["Al", -2.11, 12.44, -1.75], ["Al", 0.06, 11.35, -3.1], ["Al", -1.97, 12.64, 3.15], ["Al", -0.1, 11.41, 1.68], ["Al", -3.97, 13.8, -9.58], ["Al", 2.2, 5.71, -11.42], ["Al", -3.99, 13.72, -4.64], ["Al", 1.95, 5.71, -6.56], ["Al", -1.97, 15.01, -3.11], ["Al", 3.98, 6.84, -14.4], ["Al", 3.95, 9.04, -11.43], ["Al", 6.02, 8.03, -12.85], ["Al", 5.77, 8.06, -7.97], ["Al", 3.99, 6.91, -4.97], ["Al", 3.98, 9.27, -1.76], ["Al", 5.93, 8.01, -3.12], ["Al", 3.99, 6.9, 0.0], ["Al", 1.9, 12.68, -11.42], ["Al", 4.07, 11.54, -12.78], ["Al", 1.97, 10.32, -9.75], ["Al", 1.99, 12.62, -6.58], ["Al", 3.98, 11.34, -7.95], ["Al", 2.05, 10.32, -4.93], ["Al", 2.2, 12.63, -1.74], ["Al", 1.93, 10.29, -0.12], ["Al", 1.93, 12.48, 3.16], ["Al", 3.98, 11.57, 1.68], ["Al", -0.23, 16.05, -6.57], ["Al", 1.89, 14.88, -8.02], ["Al", 0.01, 13.76, -4.8], ["Al", 6.04, 5.76, -6.54], ["Al", 1.96, 14.93, -3.15], ["Al", 0.0, 13.75, -0.08], ["Al", 6.01, 5.69, -1.72], ["Al", 2.07, 14.79, 1.7], ["Al", 8.0, 6.9, -4.68], ["Al", 8.09, 9.08, -1.79], ["Al", 7.95, 6.85, 0.0], ["Al", 7.82, 11.56, -12.77], ["Al", 5.97, 10.37, -9.92], ["Al", 5.95, 12.63, -6.56], ["Al", 7.92, 11.46, -7.99], ["Al", 5.88, 10.31, -4.87], ["Al", 5.73, 12.63, -1.73], ["Al", 7.89, 11.47, -3.12], ["Al", 5.97, 10.31, -0.04], ["Al", 6.0, 12.6, 3.14], ["Al", 7.99, 11.34, 1.76], ["Al", 4.01, 13.73, -9.82], ["Al", 3.96, 16.02, -6.56], ["Al", 5.96, 14.9, -8.0], ["Al", 3.97, 13.73, -4.72], ["Al", 3.99, 15.98, -1.7], ["Al", 6.04, 14.92, -3.12], ["Al", 3.97, 16.22, 3.09], ["Al", 5.87, 14.83, 1.68], ["Al", 1.98, 17.21, -9.75], ["Al", 8.0, 9.16, -11.42], ["Al", 3.98, 18.32, -7.99], ["Al", 1.97, 17.2, -4.87], ["Al", 7.94, 9.14, -6.57], ["Al", 3.94, 18.34, -3.13], ["Ni", -0.01, 2.3, 0.7], ["Ni", 0.04, 4.58, -10.41], ["Ni", -2.02, 5.76, -9.0], ["Ni", -0.03, 4.56, -5.56], ["Ni", -1.99, 5.74, -4.15], ["Ni", -0.01, 4.59, -0.73], ["Ni", -1.99, 5.77, 0.71], ["Ni", -2.01, 8.04, -10.42], ["Ni", -3.99, 9.16, -9.0], ["Ni", -2.0, 8.05, -5.57], ["Ni", -3.95, 9.17, -4.14], ["Ni", -2.02, 8.05, -0.72], ["Ni", -4.01, 9.18, 0.7], ["Ni", -4.0, 11.53, -10.42], ["Ni", -5.97, 12.62, -8.99], ["Ni", -3.97, 11.49, -5.59], ["Ni", -3.98, 11.48, -3.14], ["Ni", -6.01, 12.63, -4.17], ["Ni", -4.03, 11.49, -0.63], ["Ni", 0.02, 2.32, -4.17], ["Ni", -3.99, 11.47, 4.13], ["Ni", 2.0, 5.77, -4.14], ["Ni", 4.0, 4.59, -0.7], ["Ni", 1.95, 5.75, 0.69], ["Ni", 1.96, 8.01, -10.41], ["Ni", 0.01, 9.19, -8.99], ["Ni", 1.98, 8.02, -5.55], ["Ni", -0.03, 9.19, -1.72], ["Ni", 0.01, 9.19, -4.23], ["Ni", 2.01, 8.02, -0.71], ["Ni", -0.01, 9.17, 0.71], ["Ni", 0.01, 11.48, -10.43], ["Ni", -1.99, 10.36, -9.7], ["Ni", -1.99, 12.65, -8.99], ["Ni", -0.01, 11.48, -5.58], ["Ni", -1.96, 12.62, -4.14], ["Ni", -0.03, 11.47, -0.72], ["Ni", -1.99, 10.32, -0.03], ["Ni", -1.99, 12.63, 0.69], ["Ni", -2.01, 14.89, -10.41], ["Ni", -1.99, 14.91, -7.99], ["Ni", 1.96, 5.76, -13.84], ["Ni", -2.01, 14.88, -5.45], ["Ni", 1.98, 5.74, -8.98], ["Ni", 3.98, 4.58, -5.57], ["Ni", 5.96, 5.73, 0.72], ["Ni", 5.98, 8.02, -10.42], ["Ni", 3.97, 6.88, -9.7], ["Ni", 3.98, 9.18, -6.57], ["Ni", 3.99, 9.21, -9.08], ["Ni", 6.0, 8.02, -5.54], ["Ni", 3.95, 9.14, -4.14], ["Ni", 5.98, 8.01, -0.71], ["Ni", 3.97, 9.18, 0.7], ["Ni", 3.94, 11.46, -10.4], ["Ni", 2.01, 12.61, -9.0], ["Ni", 3.97, 11.5, -5.57], ["Ni", 3.97, 11.45, -3.14], ["Ni", 1.97, 12.59, -4.15], ["Ni", 3.96, 11.43, -0.66], ["Ni", 1.96, 12.56, 0.7], ["Ni", 1.98, 14.91, -10.43], ["Ni", -0.02, 13.77, -9.66], ["Ni", -0.01, 16.06, -8.99], ["Ni", 1.97, 14.9, -5.58], ["Ni", -0.01, 16.08, -4.14], ["Ni", 2.0, 14.91, -0.71], ["Ni", 5.98, 5.71, -4.14], ["Ni", 1.98, 14.88, 4.12], ["Ni", 9.95, 8.02, -3.15], ["Ni", 7.9, 9.2, -4.17], ["Ni", 9.96, 8.02, -0.63], ["Ni", 5.95, 12.62, -11.42], ["Ni", 7.95, 9.17, 0.63], ["Ni", 7.99, 11.45, -10.4], ["Ni", 5.95, 12.6, -8.99], ["Ni", 7.95, 11.46, -5.55], ["Ni", 5.97, 12.61, -4.15], ["Ni", 7.94, 11.47, -0.71], ["Ni", 6.0, 12.59, 0.69], ["Ni", 5.97, 14.95, -10.4], ["Ni", 3.96, 16.03, -8.99], ["Ni", 5.96, 14.92, -5.54], ["Ni", 3.98, 16.05, -4.15], ["Ni", 5.98, 14.93, -0.72], ["Ni", 3.98, 13.73, -0.01], ["Ni", 3.96, 16.01, 0.69], ["Ni", 3.95, 18.36, -10.42], ["Ni", 7.96, 9.17, -13.85], ["Ni", 3.99, 18.33, -5.56], ["Ni", 7.92, 9.18, -9.0], ["Ni", 9.96, 8.01, -5.58]]}, "run_times": ["relaxations with the learned potential PET-MAD, and not DFT, 4 runs (200 atoms): 23 to 108 s each on 4 vCPUs (AMD EPYC, Intel Xeon).", "PBEsol test for moments, in VASP, 4 runs (200 atoms): 869 to 2,612 s each on 32 vCPUs (AMD EPYC, Intel Xeon).", "PBEsol relaxation, in VASP, 4 runs (200 atoms): 1,099 to 5,627 s each on 32 vCPUs (AMD EPYC, Intel Xeon).", "r²SCAN single point with optical matrix elements, in VASP, 6 runs (200 atoms): 2,421 to 4,727 s each on 32 vCPUs (AMD EPYC, Intel Xeon).", "PBEsol single point with optical matrix elements, in VASP, 6 runs (200 atoms): 1,544 to 2,984 s each on 32 vCPUs (AMD EPYC, Intel Xeon).", "LDA single point with optical matrix elements, in VASP, 6 runs (200 atoms): 1,010 to 3,590 s each on 32 vCPUs (AMD EPYC, Intel Xeon)."]}